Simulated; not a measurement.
{"formula": "HfFe4Si2", "space_group": "Pnnm", "property": "band gap", "method": {"name": "HSE06, without phonons or spin–orbit coupling", "program": "dft", "known_error": "In our tests HSE06 closed several narrow gaps, of up to 0.3 eV, and an optical one of 0.75 eV. A zero can also be false where the real crystal has a lower symmetry."}, "notes": ["The remaining notes are on the crystal's structure and ground state.", "r²SCAN puts the magnetic metals Cr, Fe and Co too low in energy beside many of their compounds, so one that has been made can seem unstable, most of all where that element is among its competing phases.", "r²SCAN can give a metal moments that are too large, or that the real one lacks, and can choose the wrong order."], "caution": "The crystal's structure or ground state is in some doubt; see the notes after the results.", "values": {"band_gap_eV": 0.0}, "structure": {"cell": {"a": 6.537, "b": 7.224, "c": 3.85}, "sites": [["Hf", "2a", 0, 0, 0], ["Fe", "4g", 0.1515, 0.3914, 0], ["Fe", "4g", 0.4217, 0.1519, 0], ["Si", "4g", 0.2673, 0.6992, 0]], "relaxed_in": "r²SCAN", "starting_structure": "a calculated one, made by putting other elements into a structure from the Materials Project or the Crystallography Open Database and relaxing it with the learned potential PET-OMat"}, "ground_state": {"method": "r²SCAN", "program": "dft", "energy_above_hull_meV_per_atom": 42, "band_gap_eV": 0.0, "band_gap_with_spin_orbit_eV": 0.0, "magnetic_order": "antiferromagnetic", "kind_of_order_is_decided_in_this_method": false}, "notes_on_the_results": {"notes": ["The remaining notes are on the crystal's structure and ground state.", "The crystal's relaxation began in space group P4_2/mnm with 14 atoms in the primitive cell, and didn't keep that symmetry.", "The magnetic order is undecided, since the lowest states are too close to rank with confidence.", "Against the structure on which the magnetic orders were first compared, the lowest one's relaxation strains the crystal by up to 5.7% and shifts atoms by up to 0.17 Å."]}, "run_times": {"this_property": ["HSE06 single point with band energies (14 atoms, 108 k-points, bands at 10 k-points, spin-polarised): 8.4 min on 16 vCPUs (AMD EPYC).", "HSE06 single point (14 atoms, 108 k-points, spin-polarised): 6.3 min on 16 vCPUs (AMD EPYC).", "Together these used 3.9 vCPU-hours."]}}